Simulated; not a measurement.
{"series": "XPS lines: H at one Si vacancy (at Si85, a vacancy of Si) in a stack of SiO₂ on Si(001) (model 3), by the number of passivating atoms", "what_changes": "the number of passivating atoms. The atom with the hole differs too, as each member says", "about": "These values are gathered from the members' own records, and the series may have further members that aren't given here. A pair of members is compared in the methods that have both. The methods disagree on it if two put it in opposite orders, each by more than any stated margin, and it's otherwise too close to tell if one is within that margin. Signs are counted likewise. A percentage is null where the mean size is within the margin. Agreement between methods doesn't show that they're right.", "quantities": [{"quantity": "the change that the defect makes in an atom's O 1s binding energy, in eV, with the defect in charge 0", "methods_and_checks": ["XPS binding energies by ΔSCF in VASP 6.6.1, with plane waves to 420 eV and PAW potentials, in the screened hybrid HSE06, the meta-GGA r²SCAN and the GGA PBEsol, each self-consistent. A binding energy is the total energy with one core electron taken from one atom, less the ground state's, with the atoms held. The valence electrons relax about the hole. The hole is spherical and has no spin, and the other core electrons are frozen, so there are no multiplets, spin–orbit splittings, satellites or widths. The structures were relaxed beforehand in our DFT code's HSE06. The runs have the one k-point (¼, ¼, ¼). The electron leaves the cell, and the hole's periodic images are removed by this study's own solution of Komsa and Pasquarello's model, with the layers' calculated optical permittivities. That leaves a lone hole at its nearest interface, with the thick layer on each side going on for ever, and with any layer of under 8.5 Å between them as it is. No layer has free carriers. The defect has the lowest form that a search found near its site, from starts that were built by rule or proposed by learned potentials. It's named as it was built, and its bonds show what it became. Only a few of the added and near atoms have a hole. Most near ones were picked for a bond to an added atom or for the largest change of their potential in our DFT code, so they aren't typical. Each charge has the spin that a search for lower electronic states found in our DFT code, and keeps it with the hole. Of the charges that stayed at the defect, those given are up to three that HSE06 has lowest as the Fermi level crosses the gap of Si, with the one at its top, and the neutral one of a bare O vacancy. None under −4 was tried, and those over +4 only for some impurities and added protons. The defect's own images are removed by that model too, with static permittivities, and its cell is lined up with the clean stack at the far atoms. Each binding energy is calculated as a difference from the same line in a gas, and put on an absolute scale by the measured O 1s at 539.9 eV in H₂O (as given in Huang, J. Chem. Theory Comput., 20, 7990, 2024). A shift uses no measured value. The valence edge of Si is its bulk's, at the layer's middle in the clean stack, in each functional's own bands, and a crystal's includes spin–orbit coupling. Its distance from this cell's last filled level is our DFT code's, with r²SCAN's for PBEsol. A measurement from the Fermi level is higher by that level's height over the edge. Against measurements, this study's HSE06 values (r²SCAN's at metals) were off on average by 0.32 eV (28.4%) in 55 shifts of atoms at interfaces or defects (with the right sign in 50 of the 51 of 0.3 eV or more), 0.33 eV (12.1%) in 16 shifts between layers (with the right sign in 16 of the 16 of 0.3 eV or more) and 0.42 eV (42% of a typical shift of 1 eV) in 38 lines counted from another element's or from a metal's Fermi level. Our marks are 25% with nine right signs in ten for each of the first two groups, and 0.5 eV for the third. By those, the first misses. Without GeO₂'s values, whose miss led us to change Ge's PAW file, the first group was 0.29 eV (26.6%) off, and the first misses. 49 more measured values have no calculated one. A measured peak's assignment to a bonding is itself often inferred, and some were measured on another shell, as Ga's and Ge's 3d. Of the shifts in the first two groups, O's 12 were 0.50 eV (32.1%) off. As a test of the frozen core, HSE06's shifts between gas molecules were set against all-electron ΔSCF in PySCF: O 1s was, on average over 15 shifts, 0.02 eV (1%) off. Each value is one atom's, in one small model, and atoms of one bonding differ by a few tenths of an eV in a glass. The core is frozen but for the hole."], "members": [{"member": "a vacancy of Si, with H (built at Si85), 3.0 Å into the Si from interface 1: O171, 4.1 Å from the defect's centre, with bonds to two Si", "note": "With the defect in charge 0, Si95 lies 1.6 Å from its own site in the clean stack.", "HSE06": 0.03, "r²SCAN": 0.02, "PBEsol": 0.01}, {"member": "a vacancy of Si, with 2 H (built at Si85), 3.4 Å into the Si from interface 1: O171, 4.3 Å from the defect's centre, with bonds to two Si", "HSE06": -0.02, "r²SCAN": -0.03, "PBEsol": -0.02}, {"member": "a vacancy of Si, with 3 H (built at Si85), 3.3 Å into the Si from interface 1: O203, 4.1 Å from the defect's centre, with bonds to two Si", "HSE06": 0.03, "r²SCAN": 0.02, "PBEsol": 0.02}, {"member": "a vacancy of Si, with 4 H (built at Si85), 3.4 Å into the Si from interface 1: O203, 4.2 Å from the defect's centre, with bonds to two Si", "HSE06": 0.03, "r²SCAN": 0.03, "PBEsol": 0.04}], "agreement": {"margin": 0.1, "all methods": {"on_each_member's_sign": {"agree": 0, "disagree": 0, "too_close_to_tell": 4}, "on_each_pair's_order": {"agree": 0, "disagree": 0, "too_close_to_tell": 6}}, "r²SCAN against HSE06": {"on_each_member's_sign": {"agree": 0, "disagree": 0, "too_close_to_tell": 4}, "on_each_pair's_order": {"agree": 0, "disagree": 0, "too_close_to_tell": 6}, "mean_difference": -0.0075, "mean_absolute_difference_as_percent_of_the_mean_size": null, "mean_absolute_difference_in_changes_between_members_as_percent_of_their_mean_size": null}, "PBEsol against HSE06": {"on_each_member's_sign": {"agree": 0, "disagree": 0, "too_close_to_tell": 4}, "on_each_pair's_order": {"agree": 0, "disagree": 0, "too_close_to_tell": 6}, "mean_difference": -0.005, "mean_absolute_difference_as_percent_of_the_mean_size": null, "mean_absolute_difference_in_changes_between_members_as_percent_of_their_mean_size": null}}}, {"quantity": "the change that the defect makes in an atom's O 1s binding energy, in eV, with the defect in charge −1", "methods_and_checks": ["XPS binding energies by ΔSCF in VASP 6.6.1, with plane waves to 420 eV and PAW potentials, in the screened hybrid HSE06, the meta-GGA r²SCAN and the GGA PBEsol, each self-consistent. A binding energy is the total energy with one core electron taken from one atom, less the ground state's, with the atoms held. The valence electrons relax about the hole. The hole is spherical and has no spin, and the other core electrons are frozen, so there are no multiplets, spin–orbit splittings, satellites or widths. The structures were relaxed beforehand in our DFT code's HSE06. The runs have the one k-point (¼, ¼, ¼). The electron leaves the cell, and the hole's periodic images are removed by this study's own solution of Komsa and Pasquarello's model, with the layers' calculated optical permittivities. That leaves a lone hole at its nearest interface, with the thick layer on each side going on for ever, and with any layer of under 8.5 Å between them as it is. No layer has free carriers. The defect has the lowest form that a search found near its site, from starts that were built by rule or proposed by learned potentials. It's named as it was built, and its bonds show what it became. Only a few of the added and near atoms have a hole. Most near ones were picked for a bond to an added atom or for the largest change of their potential in our DFT code, so they aren't typical. Each charge has the spin that a search for lower electronic states found in our DFT code, and keeps it with the hole. Of the charges that stayed at the defect, those given are up to three that HSE06 has lowest as the Fermi level crosses the gap of Si, with the one at its top, and the neutral one of a bare O vacancy. None under −4 was tried, and those over +4 only for some impurities and added protons. The defect's own images are removed by that model too, with static permittivities, and its cell is lined up with the clean stack at the far atoms. Each binding energy is calculated as a difference from the same line in a gas, and put on an absolute scale by the measured O 1s at 539.9 eV in H₂O (as given in Huang, J. Chem. Theory Comput., 20, 7990, 2024). A shift uses no measured value. The valence edge of Si is its bulk's, at the layer's middle in the clean stack, in each functional's own bands, and a crystal's includes spin–orbit coupling. Its distance from this cell's last filled level is our DFT code's, with r²SCAN's for PBEsol. A measurement from the Fermi level is higher by that level's height over the edge. Against measurements, this study's HSE06 values (r²SCAN's at metals) were off on average by 0.32 eV (28.4%) in 55 shifts of atoms at interfaces or defects (with the right sign in 50 of the 51 of 0.3 eV or more), 0.33 eV (12.1%) in 16 shifts between layers (with the right sign in 16 of the 16 of 0.3 eV or more) and 0.42 eV (42% of a typical shift of 1 eV) in 38 lines counted from another element's or from a metal's Fermi level. Our marks are 25% with nine right signs in ten for each of the first two groups, and 0.5 eV for the third. By those, the first misses. Without GeO₂'s values, whose miss led us to change Ge's PAW file, the first group was 0.29 eV (26.6%) off, and the first misses. 49 more measured values have no calculated one. A measured peak's assignment to a bonding is itself often inferred, and some were measured on another shell, as Ga's and Ge's 3d. Of the shifts in the first two groups, O's 12 were 0.50 eV (32.1%) off. As a test of the frozen core, HSE06's shifts between gas molecules were set against all-electron ΔSCF in PySCF: O 1s was, on average over 15 shifts, 0.02 eV (1%) off. Each value is one atom's, in one small model, and atoms of one bonding differ by a few tenths of an eV in a glass. The core is frozen but for the hole."], "members": [{"member": "a vacancy of Si, with H (built at Si85), 3.0 Å into the Si from interface 1: O171, 4.1 Å from the defect's centre, with bonds to two Si", "note": "With the defect in charge −1, Si95 lies 1.6 Å from its own site in the clean stack.", "HSE06": -0.42, "r²SCAN": -0.42, "PBEsol": -0.39}, {"member": "a vacancy of Si, with 2 H (built at Si85), 3.4 Å into the Si from interface 1: O171, 4.3 Å from the defect's centre, with bonds to two Si", "HSE06": -0.34, "r²SCAN": -0.33, "PBEsol": -0.29}, {"member": "a vacancy of Si, with 3 H (built at Si85), 3.3 Å into the Si from interface 1: O203, 4.2 Å from the defect's centre, with bonds to two Si", "HSE06": -0.27, "r²SCAN": -0.27, "PBEsol": -0.23}], "agreement": {"margin": 0.1, "all methods": {"on_each_member's_sign": {"agree": 3, "disagree": 0}, "on_each_pair's_order": {"agree": 1, "disagree": 0, "too_close_to_tell": 2}}, "r²SCAN against HSE06": {"on_each_member's_sign": {"agree": 3, "disagree": 0}, "on_each_pair's_order": {"agree": 1, "disagree": 0, "too_close_to_tell": 2}, "mean_difference": 0.00333, "mean_absolute_difference_as_percent_of_the_mean_size": 1.0, "mean_absolute_difference_in_changes_between_members_as_percent_of_their_mean_size": null}, "PBEsol against HSE06": {"on_each_member's_sign": {"agree": 3, "disagree": 0}, "on_each_pair's_order": {"agree": 1, "disagree": 0, "too_close_to_tell": 2}, "mean_difference": 0.04, "mean_absolute_difference_as_percent_of_the_mean_size": 11.7, "mean_absolute_difference_in_changes_between_members_as_percent_of_their_mean_size": null}}}, {"quantity": "the change that the defect makes in an atom's Si 2p binding energy, in eV, with the defect in charge 0", "methods_and_checks": ["XPS binding energies by ΔSCF in VASP 6.6.1, with plane waves to 420 eV and PAW potentials, in the screened hybrid HSE06, the meta-GGA r²SCAN and the GGA PBEsol, each self-consistent. A binding energy is the total energy with one core electron taken from one atom, less the ground state's, with the atoms held. The valence electrons relax about the hole. The hole is spherical and has no spin, and the other core electrons are frozen, so there are no multiplets, spin–orbit splittings, satellites or widths. The structures were relaxed beforehand in our DFT code's HSE06. The runs have the one k-point (¼, ¼, ¼). The electron leaves the cell, and the hole's periodic images are removed by this study's own solution of Komsa and Pasquarello's model, with the layers' calculated optical permittivities. That leaves a lone hole at its nearest interface, with the thick layer on each side going on for ever, and with any layer of under 8.5 Å between them as it is. No layer has free carriers. The defect has the lowest form that a search found near its site, from starts that were built by rule or proposed by learned potentials. It's named as it was built, and its bonds show what it became. Only a few of the added and near atoms have a hole. Most near ones were picked for a bond to an added atom or for the largest change of their potential in our DFT code, so they aren't typical. Each charge has the spin that a search for lower electronic states found in our DFT code, and keeps it with the hole. Of the charges that stayed at the defect, those given are up to three that HSE06 has lowest as the Fermi level crosses the gap of Si, with the one at its top, and the neutral one of a bare O vacancy. None under −4 was tried, and those over +4 only for some impurities and added protons. The defect's own images are removed by that model too, with static permittivities, and its cell is lined up with the clean stack at the far atoms. Each binding energy is calculated as a difference from the same line in a gas, and put on an absolute scale by the measured Si 2p at 107.3 eV in SiH₄ (as given in Ozaki, arXiv:1607.05544, 2016). A shift uses no measured value. The valence edge of Si is its bulk's, at the layer's middle in the clean stack, in each functional's own bands, and a crystal's includes spin–orbit coupling. Its distance from this cell's last filled level is our DFT code's, with r²SCAN's for PBEsol. A measurement from the Fermi level is higher by that level's height over the edge. Against measurements, this study's HSE06 values (r²SCAN's at metals) were off on average by 0.32 eV (28.4%) in 55 shifts of atoms at interfaces or defects (with the right sign in 50 of the 51 of 0.3 eV or more), 0.33 eV (12.1%) in 16 shifts between layers (with the right sign in 16 of the 16 of 0.3 eV or more) and 0.42 eV (42% of a typical shift of 1 eV) in 38 lines counted from another element's or from a metal's Fermi level. Our marks are 25% with nine right signs in ten for each of the first two groups, and 0.5 eV for the third. By those, the first misses. Without GeO₂'s values, whose miss led us to change Ge's PAW file, the first group was 0.29 eV (26.6%) off, and the first misses. 49 more measured values have no calculated one. A measured peak's assignment to a bonding is itself often inferred, and some were measured on another shell, as Ga's and Ge's 3d. Of the shifts in the first two groups, Si's 36 were 0.20 eV (10.8%) off. As a test of the frozen core, HSE06's shifts between gas molecules were set against all-electron ΔSCF in PySCF: Si 2p was, on average over 5 shifts, 0.26 eV (12%) too large. Each value is one atom's, in one small model, and atoms of one bonding differ by a few tenths of an eV in a glass. The core is frozen but for the hole."], "members": [{"member": "a vacancy of Si, with H (built at Si85), 3.0 Å into the Si from interface 1: Si94, bonded to the added H, with bonds to three Si and one H", "note": "With the defect in charge 0, Si95 lies 1.6 Å from its own site in the clean stack.", "HSE06": -0.03, "r²SCAN": -0.03, "PBEsol": -0.07}, {"member": "a vacancy of Si, with H (built at Si85), 3.0 Å into the Si from interface 1: Si95, 1.8 Å from the defect's centre, with bonds to four Si", "note": "With the defect in charge 0, Si95 lies 1.6 Å from its own site in the clean stack.", "HSE06": 0.37, "r²SCAN": 0.31, "PBEsol": 0.29}, {"member": "a vacancy of Si, with 2 H (built at Si85), 3.4 Å into the Si from interface 1: Si94, bonded to the added H, with bonds to three Si and one H", "HSE06": 0.0, "r²SCAN": 0.01, "PBEsol": -0.04}, {"member": "a vacancy of Si, with 2 H (built at Si85), 3.4 Å into the Si from interface 1: Si95, 2.4 Å from the defect's centre, with bonds to three Si", "HSE06": 0.15, "r²SCAN": 0.07, "PBEsol": 0.06}, {"member": "a vacancy of Si, with 3 H (built at Si85), 3.3 Å into the Si from interface 1: Si94, bonded to the added H, with bonds to three Si and one H", "HSE06": -0.04, "r²SCAN": -0.03, "PBEsol": -0.07}, {"member": "a vacancy of Si, with 4 H (built at Si85), 3.4 Å into the Si from interface 1: Si80, bonded to the added H, with bonds to three Si and one H", "HSE06": -0.11, "r²SCAN": -0.1, "PBEsol": -0.13}, {"member": "a vacancy of Si, with 4 H (built at Si85), 3.4 Å into the Si from interface 1: Si94, bonded to the added H, with bonds to three Si and one H", "HSE06": -0.05, "r²SCAN": -0.03, "PBEsol": -0.06}], "agreement": {"margin": 0.1, "all methods": {"on_each_member's_sign": {"agree": 1, "disagree": 0, "too_close_to_tell": 6}, "on_each_pair's_order": {"agree": 7, "disagree": 0, "too_close_to_tell": 14}}, "r²SCAN against HSE06": {"on_each_member's_sign": {"agree": 1, "disagree": 0, "too_close_to_tell": 6}, "on_each_pair's_order": {"agree": 8, "disagree": 0, "too_close_to_tell": 13}, "mean_difference": -0.0129, "mean_absolute_difference_as_percent_of_the_mean_size": 25.3, "mean_absolute_difference_in_changes_between_members_as_percent_of_their_mean_size": 23.9}, "PBEsol against HSE06": {"on_each_member's_sign": {"agree": 2, "disagree": 0, "too_close_to_tell": 5}, "on_each_pair's_order": {"agree": 10, "disagree": 0, "too_close_to_tell": 11}, "mean_difference": -0.0443, "mean_absolute_difference_as_percent_of_the_mean_size": 41.3, "mean_absolute_difference_in_changes_between_members_as_percent_of_their_mean_size": 19.7}}}, {"quantity": "the change that the defect makes in an atom's Si 2p binding energy, in eV, with the defect in charge −1", "methods_and_checks": ["XPS binding energies by ΔSCF in VASP 6.6.1, with plane waves to 420 eV and PAW potentials, in the screened hybrid HSE06, the meta-GGA r²SCAN and the GGA PBEsol, each self-consistent. A binding energy is the total energy with one core electron taken from one atom, less the ground state's, with the atoms held. The valence electrons relax about the hole. The hole is spherical and has no spin, and the other core electrons are frozen, so there are no multiplets, spin–orbit splittings, satellites or widths. The structures were relaxed beforehand in our DFT code's HSE06. The runs have the one k-point (¼, ¼, ¼). The electron leaves the cell, and the hole's periodic images are removed by this study's own solution of Komsa and Pasquarello's model, with the layers' calculated optical permittivities. That leaves a lone hole at its nearest interface, with the thick layer on each side going on for ever, and with any layer of under 8.5 Å between them as it is. No layer has free carriers. The defect has the lowest form that a search found near its site, from starts that were built by rule or proposed by learned potentials. It's named as it was built, and its bonds show what it became. Only a few of the added and near atoms have a hole. Most near ones were picked for a bond to an added atom or for the largest change of their potential in our DFT code, so they aren't typical. Each charge has the spin that a search for lower electronic states found in our DFT code, and keeps it with the hole. Of the charges that stayed at the defect, those given are up to three that HSE06 has lowest as the Fermi level crosses the gap of Si, with the one at its top, and the neutral one of a bare O vacancy. None under −4 was tried, and those over +4 only for some impurities and added protons. The defect's own images are removed by that model too, with static permittivities, and its cell is lined up with the clean stack at the far atoms. Each binding energy is calculated as a difference from the same line in a gas, and put on an absolute scale by the measured Si 2p at 107.3 eV in SiH₄ (as given in Ozaki, arXiv:1607.05544, 2016). A shift uses no measured value. The valence edge of Si is its bulk's, at the layer's middle in the clean stack, in each functional's own bands, and a crystal's includes spin–orbit coupling. Its distance from this cell's last filled level is our DFT code's, with r²SCAN's for PBEsol. A measurement from the Fermi level is higher by that level's height over the edge. Against measurements, this study's HSE06 values (r²SCAN's at metals) were off on average by 0.32 eV (28.4%) in 55 shifts of atoms at interfaces or defects (with the right sign in 50 of the 51 of 0.3 eV or more), 0.33 eV (12.1%) in 16 shifts between layers (with the right sign in 16 of the 16 of 0.3 eV or more) and 0.42 eV (42% of a typical shift of 1 eV) in 38 lines counted from another element's or from a metal's Fermi level. Our marks are 25% with nine right signs in ten for each of the first two groups, and 0.5 eV for the third. By those, the first misses. Without GeO₂'s values, whose miss led us to change Ge's PAW file, the first group was 0.29 eV (26.6%) off, and the first misses. 49 more measured values have no calculated one. A measured peak's assignment to a bonding is itself often inferred, and some were measured on another shell, as Ga's and Ge's 3d. Of the shifts in the first two groups, Si's 36 were 0.20 eV (10.8%) off. As a test of the frozen core, HSE06's shifts between gas molecules were set against all-electron ΔSCF in PySCF: Si 2p was, on average over 5 shifts, 0.26 eV (12%) too large. Each value is one atom's, in one small model, and atoms of one bonding differ by a few tenths of an eV in a glass. The core is frozen but for the hole."], "members": [{"member": "a vacancy of Si, with H (built at Si85), 3.0 Å into the Si from interface 1: Si94, bonded to the added H, with bonds to three Si and one H", "note": "With the defect in charge −1, Si95 lies 1.6 Å from its own site in the clean stack.", "HSE06": -0.4, "r²SCAN": -0.39, "PBEsol": -0.4}, {"member": "a vacancy of Si, with H (built at Si85), 3.0 Å into the Si from interface 1: Si95, 1.7 Å from the defect's centre, with bonds to four Si", "note": "With the defect in charge −1, Si95 lies 1.6 Å from its own site in the clean stack.", "HSE06": -0.22, "r²SCAN": -0.26, "PBEsol": -0.21}, {"member": "a vacancy of Si, with 2 H (built at Si85), 3.4 Å into the Si from interface 1: Si94, bonded to the added H, with bonds to three Si and one H", "HSE06": -0.41, "r²SCAN": -0.38, "PBEsol": -0.36}, {"member": "a vacancy of Si, with 2 H (built at Si85), 3.4 Å into the Si from interface 1: Si95, 2.5 Å from the defect's centre, with bonds to three Si", "HSE06": -1.04, "r²SCAN": -1.02, "PBEsol": -0.83}, {"member": "a vacancy of Si, with 3 H (built at Si85), 3.3 Å into the Si from interface 1: Si80, bonded to the added H, with bonds to three Si and one H", "HSE06": -0.55, "r²SCAN": -0.54, "PBEsol": -0.5}, {"member": "a vacancy of Si, with 3 H (built at Si85), 3.3 Å into the Si from interface 1: Si94, bonded to the added H, with bonds to three Si and one H", "HSE06": -0.42, "r²SCAN": -0.39, "PBEsol": -0.37}], "agreement": {"margin": 0.1, "all methods": {"on_each_member's_sign": {"agree": 6, "disagree": 0}, "on_each_pair's_order": {"agree": 11, "disagree": 0, "too_close_to_tell": 4}}, "r²SCAN against HSE06": {"on_each_member's_sign": {"agree": 6, "disagree": 0}, "on_each_pair's_order": {"agree": 12, "disagree": 0, "too_close_to_tell": 3}, "mean_difference": 0.01, "mean_absolute_difference_as_percent_of_the_mean_size": 4.6, "mean_absolute_difference_in_changes_between_members_as_percent_of_their_mean_size": 9.2}, "PBEsol against HSE06": {"on_each_member's_sign": {"agree": 6, "disagree": 0}, "on_each_pair's_order": {"agree": 11, "disagree": 0, "too_close_to_tell": 4}, "mean_difference": 0.0617, "mean_absolute_difference_as_percent_of_the_mean_size": 12.2, "mean_absolute_difference_in_changes_between_members_as_percent_of_their_mean_size": 25.7}}}, {"quantity": "the change that the defect makes in an atom's O 1s binding energy, in eV, with the defect in charge +1", "methods_and_checks": ["XPS binding energies by ΔSCF in VASP 6.6.1, with plane waves to 420 eV and PAW potentials, in the screened hybrid HSE06, the meta-GGA r²SCAN and the GGA PBEsol, each self-consistent. A binding energy is the total energy with one core electron taken from one atom, less the ground state's, with the atoms held. The valence electrons relax about the hole. The hole is spherical and has no spin, and the other core electrons are frozen, so there are no multiplets, spin–orbit splittings, satellites or widths. The structures were relaxed beforehand in our DFT code's HSE06. The runs have the one k-point (¼, ¼, ¼). The electron leaves the cell, and the hole's periodic images are removed by this study's own solution of Komsa and Pasquarello's model, with the layers' calculated optical permittivities. That leaves a lone hole at its nearest interface, with the thick layer on each side going on for ever, and with any layer of under 8.5 Å between them as it is. No layer has free carriers. The defect has the lowest form that a search found near its site, from starts that were built by rule or proposed by learned potentials. It's named as it was built, and its bonds show what it became. Only a few of the added and near atoms have a hole. Most near ones were picked for a bond to an added atom or for the largest change of their potential in our DFT code, so they aren't typical. Each charge has the spin that a search for lower electronic states found in our DFT code, and keeps it with the hole. Of the charges that stayed at the defect, those given are up to three that HSE06 has lowest as the Fermi level crosses the gap of Si, with the one at its top, and the neutral one of a bare O vacancy. None under −4 was tried, and those over +4 only for some impurities and added protons. The defect's own images are removed by that model too, with static permittivities, and its cell is lined up with the clean stack at the far atoms. Each binding energy is calculated as a difference from the same line in a gas, and put on an absolute scale by the measured O 1s at 539.9 eV in H₂O (as given in Huang, J. Chem. Theory Comput., 20, 7990, 2024). A shift uses no measured value. The valence edge of Si is its bulk's, at the layer's middle in the clean stack, in each functional's own bands, and a crystal's includes spin–orbit coupling. Its distance from this cell's last filled level is our DFT code's, with r²SCAN's for PBEsol. A measurement from the Fermi level is higher by that level's height over the edge. Against measurements, this study's HSE06 values (r²SCAN's at metals) were off on average by 0.32 eV (28.4%) in 55 shifts of atoms at interfaces or defects (with the right sign in 50 of the 51 of 0.3 eV or more), 0.33 eV (12.1%) in 16 shifts between layers (with the right sign in 16 of the 16 of 0.3 eV or more) and 0.42 eV (42% of a typical shift of 1 eV) in 38 lines counted from another element's or from a metal's Fermi level. Our marks are 25% with nine right signs in ten for each of the first two groups, and 0.5 eV for the third. By those, the first misses. Without GeO₂'s values, whose miss led us to change Ge's PAW file, the first group was 0.29 eV (26.6%) off, and the first misses. 49 more measured values have no calculated one. A measured peak's assignment to a bonding is itself often inferred, and some were measured on another shell, as Ga's and Ge's 3d. Of the shifts in the first two groups, O's 12 were 0.50 eV (32.1%) off. As a test of the frozen core, HSE06's shifts between gas molecules were set against all-electron ΔSCF in PySCF: O 1s was, on average over 15 shifts, 0.02 eV (1%) off. Each value is one atom's, in one small model, and atoms of one bonding differ by a few tenths of an eV in a glass. The core is frozen but for the hole."], "members": [{"member": "a vacancy of Si, with H (built at Si85), 3.1 Å into the Si from interface 1: O171, 4.6 Å from the defect's centre, with bonds to two Si", "note": "With the defect in charge +1, Si94 lies 1.4 Å from its own site in the clean stack.", "HSE06": 1.16, "r²SCAN": 1.13, "PBEsol": 1.05}, {"member": "a vacancy of Si, with 3 H (built at Si85), 3.3 Å into the Si from interface 1: O203, 4.1 Å from the defect's centre, with bonds to two Si", "HSE06": 0.25, "r²SCAN": 0.23, "PBEsol": 0.2}], "agreement": {"margin": 0.1, "all methods": {"on_each_member's_sign": {"agree": 2, "disagree": 0}, "on_each_pair's_order": {"agree": 1, "disagree": 0}}, "r²SCAN against HSE06": {"on_each_member's_sign": {"agree": 2, "disagree": 0}, "on_each_pair's_order": {"agree": 1, "disagree": 0}, "mean_difference": -0.025, "mean_absolute_difference_as_percent_of_the_mean_size": 3.5, "mean_absolute_difference_in_changes_between_members_as_percent_of_their_mean_size": 1.1}, "PBEsol against HSE06": {"on_each_member's_sign": {"agree": 2, "disagree": 0}, "on_each_pair's_order": {"agree": 1, "disagree": 0}, "mean_difference": -0.08, "mean_absolute_difference_as_percent_of_the_mean_size": 11.3, "mean_absolute_difference_in_changes_between_members_as_percent_of_their_mean_size": 6.6}}}, {"quantity": "the change that the defect makes in an atom's Si 2p binding energy, in eV, with the defect in charge +1", "methods_and_checks": ["XPS binding energies by ΔSCF in VASP 6.6.1, with plane waves to 420 eV and PAW potentials, in the screened hybrid HSE06, the meta-GGA r²SCAN and the GGA PBEsol, each self-consistent. A binding energy is the total energy with one core electron taken from one atom, less the ground state's, with the atoms held. The valence electrons relax about the hole. The hole is spherical and has no spin, and the other core electrons are frozen, so there are no multiplets, spin–orbit splittings, satellites or widths. The structures were relaxed beforehand in our DFT code's HSE06. The runs have the one k-point (¼, ¼, ¼). The electron leaves the cell, and the hole's periodic images are removed by this study's own solution of Komsa and Pasquarello's model, with the layers' calculated optical permittivities. That leaves a lone hole at its nearest interface, with the thick layer on each side going on for ever, and with any layer of under 8.5 Å between them as it is. No layer has free carriers. The defect has the lowest form that a search found near its site, from starts that were built by rule or proposed by learned potentials. It's named as it was built, and its bonds show what it became. Only a few of the added and near atoms have a hole. Most near ones were picked for a bond to an added atom or for the largest change of their potential in our DFT code, so they aren't typical. Each charge has the spin that a search for lower electronic states found in our DFT code, and keeps it with the hole. Of the charges that stayed at the defect, those given are up to three that HSE06 has lowest as the Fermi level crosses the gap of Si, with the one at its top, and the neutral one of a bare O vacancy. None under −4 was tried, and those over +4 only for some impurities and added protons. The defect's own images are removed by that model too, with static permittivities, and its cell is lined up with the clean stack at the far atoms. Each binding energy is calculated as a difference from the same line in a gas, and put on an absolute scale by the measured Si 2p at 107.3 eV in SiH₄ (as given in Ozaki, arXiv:1607.05544, 2016). A shift uses no measured value. The valence edge of Si is its bulk's, at the layer's middle in the clean stack, in each functional's own bands, and a crystal's includes spin–orbit coupling. Its distance from this cell's last filled level is our DFT code's, with r²SCAN's for PBEsol. A measurement from the Fermi level is higher by that level's height over the edge. Against measurements, this study's HSE06 values (r²SCAN's at metals) were off on average by 0.32 eV (28.4%) in 55 shifts of atoms at interfaces or defects (with the right sign in 50 of the 51 of 0.3 eV or more), 0.33 eV (12.1%) in 16 shifts between layers (with the right sign in 16 of the 16 of 0.3 eV or more) and 0.42 eV (42% of a typical shift of 1 eV) in 38 lines counted from another element's or from a metal's Fermi level. Our marks are 25% with nine right signs in ten for each of the first two groups, and 0.5 eV for the third. By those, the first misses. Without GeO₂'s values, whose miss led us to change Ge's PAW file, the first group was 0.29 eV (26.6%) off, and the first misses. 49 more measured values have no calculated one. A measured peak's assignment to a bonding is itself often inferred, and some were measured on another shell, as Ga's and Ge's 3d. Of the shifts in the first two groups, Si's 36 were 0.20 eV (10.8%) off. As a test of the frozen core, HSE06's shifts between gas molecules were set against all-electron ΔSCF in PySCF: Si 2p was, on average over 5 shifts, 0.26 eV (12%) too large. Each value is one atom's, in one small model, and atoms of one bonding differ by a few tenths of an eV in a glass. The core is frozen but for the hole."], "members": [{"member": "a vacancy of Si, with H (built at Si85), 3.1 Å into the Si from interface 1: Si94, 1.9 Å from the defect's centre, with bonds to four Si", "note": "With the defect in charge +1, Si94 lies 1.4 Å from its own site in the clean stack.", "HSE06": 0.7, "r²SCAN": 0.59, "PBEsol": 0.53}, {"member": "a vacancy of Si, with H (built at Si85), 3.1 Å into the Si from interface 1: Si95, bonded to the added H, with bonds to three Si and one H", "note": "With the defect in charge +1, Si94 lies 1.4 Å from its own site in the clean stack.", "HSE06": 0.34, "r²SCAN": 0.33, "PBEsol": 0.27}, {"member": "a vacancy of Si, with 3 H (built at Si85), 3.3 Å into the Si from interface 1: Si94, bonded to the added H, with bonds to three Si and one H", "HSE06": 0.25, "r²SCAN": 0.23}], "agreement": {"margin": 0.1, "all methods": {"on_each_member's_sign": {"agree": 3, "disagree": 0}, "on_each_pair's_order": {"agree": 2, "disagree": 0, "too_close_to_tell": 1}}, "r²SCAN against HSE06": {"on_each_member's_sign": {"agree": 3, "disagree": 0}, "on_each_pair's_order": {"agree": 2, "disagree": 0, "too_close_to_tell": 1}, "mean_difference": -0.0467, "mean_absolute_difference_as_percent_of_the_mean_size": 10.9, "mean_absolute_difference_in_changes_between_members_as_percent_of_their_mean_size": 22.2}, "PBEsol against HSE06": {"on_each_member's_sign": {"agree": 2, "disagree": 0}, "on_each_pair's_order": {"agree": 1, "disagree": 0}, "mean_difference": -0.12, "mean_absolute_difference_as_percent_of_the_mean_size": 23.1, "mean_absolute_difference_in_changes_between_members_as_percent_of_their_mean_size": 27.8}}}]}